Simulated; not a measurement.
{"film": "amorphous In–Ga–Zn oxide (In:Ga:Zn = 10:1:1)", "defect": "an added O₂ molecule", "series": "O₂ molecules in amorphous In–Ga–Zn oxide (In:Ga:Zn = 10:1:1), from site to site", "method": "Plane-wave PAW DFT in our DFT code, at the one k-point (¼, ¼, ¼) and at the film's own fixed lattice. r²SCAN found the structures, with the middle of a smooth cutoff at 330 eV in the searches and then at 540 eV. HSE06, DD-PBE0 and HISS are single points at those structures, at 510 eV. DD-PBE0 has 1/ε∞ = 0.25 of exact exchange, by the film's calculated ε∞, and HISS is a double range-separated hybrid. An even number of electrons was relaxed without spin, and then tested for a lower magnetic state in r²SCAN, but not in the hybrids. \"HSE06, relaxed\" is no single point, but has each structure converged again in HSE06. At each charge DFT relaxed starting structures about the site. Where a first round of those gave a form of the wanted sort, with an even number of electrons, a learned potential proposed more. The lowest form of that sort was taken, which needn't be the lowest in the cell. Where hops were searched, it then settled, step by step, into any lower minimum that it reaches with its charge kept, either over less than 0.2 eV or, if that minimum is no hop away, by a way no higher than its lowest hop. The film wasn't annealed about it. The two added O stay bonded: as a molecule at 0, a superoxide at −1 and a peroxide at −2. Unlike other even forms, the molecule was relaxed with spin, as a triplet, and has to keep at least 1.4 of its spin of 2 on its own atoms. Two separate added O may lie lower, and so may the charge −4, as two oxide ions. The first starts lay within about 3.5 Å of the chosen O, and were followed wherever they relaxed to. No dispersion correction was added, which would lower a molecule's energy in the film. Its turning and rattling are treated as harmonic vibrations, which is crude in a wide void. A formation energy has the Fermi level at the same method's conduction edge, counts O from ½O₂ at rest, and has Kumagai and Oba's correction for a charge's images. A level (q/q′) is the Fermi level at which those charges' lowest forms tie. Unless they say otherwise, levels are counted from the same method's conduction edge in the perfect cell, with its atoms at rest, so a positive one is in the band. The valence edge is that cell's highest filled level, and a level under it means that the holes would rather be in the band. Two charges' forms may lie at different places, and what is calculated from both then includes the energy of that move. The edges are from a 2×2×2 mesh through Γ. Electrons that spread over more than a quarter of the atoms are the band's, and give no value. Atoms' charges and spins, lengths and harmonic wavenumbers are r²SCAN's, the last with all but the defect's own atoms held. A free energy adds the ideal gases, those atoms' modes and an O₂'s spin states, less the chosen O's three modes for each O of the film that those atoms include or replace, and no other change in the film's vibrations or edges. To see whether the glass itself had relaxed, each of r²SCAN's forms was undone and relaxed, which can miss a gain. A form one hop away wasn't, and may include one. It's the end of a hop that was recorded, and others may end lower. In, Ga and Zn count as bonded to O, F or N within 2.65, 2.35 and 2.5 Å, and to Cl within 0.35 more. Two anions are bonded within 2.1 Å, or 2.3 with Cl. A metal's count of O leaves out an added O₂. Its bond to O is broken or made if it passes that length by 0.15 Å on both sides. Coordinates are in Å from the middle of the defect's anions, or from the O that has most of a lone hole, as are a form's distances to the chosen site and to other forms. The film's change leaves out any atom that is added or taken out, with its bonds.", "film's_making": "The film is modelled by 7 cubic, periodic and stoichiometric cells of 177 atoms, with no surface and no hydrogen of their own. A learned potential cooled each from a melt, at 30 K/ps from 1,900 to 700 K, at no pressure. Most compositions were cooled more slowly, but those like this one then tend to crystallise. 1 more of this film's cells was dropped for beginning to crystallise. r²SCAN relaxed the cells to zero pressure, though a cube keeps a shear stress of about 1 GPa, and aged them: it put a vacancy (neutral, and +2) or a proton at each O, or a hydride beside each metal atom, relaxed, undid that and relaxed again, and kept any form that was over 0.04 eV lower with no O–O or metal–metal bond. A wider search can still find lower ones. A sputtered or ALD film isn't made so, and its structure may differ.", "known_errors": "At 30 sites of ten such defects in three compositions, r²SCAN's search was repeated with up to twice the starts and other random shakes. Of their 55 forms, 51 kept their energy within 0.05 eV. The other four differed by 0.3 to 0.5 eV (20 to 35% of r²SCAN's mean gap), two each way, so a search can miss a lower form. In cells four times as large, relaxed again in r²SCAN at the lower cutoff and with no new search, 55 formation energies moved by 0.13 eV, and 39 levels by 0.12 (root mean squares; both about 9% of that gap). Those of charged added O, of two holes and of two trapped electrons moved by up to 0.5. At the same structures, 16 r²SCAN levels differed in VASP by 0.04 eV, and 47 formation energies by 0.08 (root mean squares; 3 and 6% of that gap). From each method's conduction edge, 27 two-electron levels of added O, and of N, F or Cl in an O's place, lay on average 0.60 eV higher in r²SCAN than in the RPA with G₀W₀'s edge, and 0.42 higher in HSE06 (20 and 14% of G₀W₀'s gap). DD-PBE0's and HISS's differed from the RPA's by 2 and 4% of it (root mean squares).", "lab_check": "No energy or level of this defect in an amorphous film was compared with a measurement, so those and their trends with composition are unchecked. We found no sound measured energy of a peroxide of In, Ga or Zn. In crystals, the enthalpies of making Li₂O₂, SrO₂ and BaO₂ from their metals' oxides and O₂ were compared with measured ones, at 298 K and with r²SCAN's harmonic modes. HSE06's were too high by 0.29 eV for each added O (a root mean square; 49% of their size), which misses our bar of 0.2 eV, DD-PBE0's by 49%, HISS's by 41% and r²SCAN's by 27%. HSE06's changes between metals were off by 17% of the measured changes, within our bar of 50%. HSE06's gap of amorphous InGaZnO₄ is 21% under measured ones, and DD-PBE0's and HISS's are 8 to 9% over.", "cell": {"atoms": "In60 Ga6 Zn6 O105", "side_Å": 13.24, "film's_density_g/cm³": 6.57}, "site": "cell 3, site 117, an O that was chosen beside its cell's widest void", "cell's_gap_eV": {"r²SCAN": 0.88, "HSE06": 1.93, "DD-PBE0": 2.62, "HISS": 2.84, "HSE06, relaxed": 2.02}, "calculated_static_permittivity_in_the_correction": 14.6, "charges": [{"charge": "0", "starting_structures": "28, of which 6 shared their charge with a band, or had another spin on the molecule", "it_is": "a triplet O₂ molecule", "bonds": ["O–O at 1.217 Å"], "its_anions": [{"atom": "O", "its_metals_(and_how_many_O_each_has)": "In at 2.61 Å (5 O)", "Bader_charge_e": -0.1, "spin": 0.86}, {"atom": "O", "its_metals_(and_how_many_O_each_has)": "Zn at 2.40 Å (4 O)", "Bader_charge_e": -0.09, "spin": 0.87}], "from_the_chosen_site_Å": 2.19, "film's_change": {"furthest_move": "O by 0.56 Å", "move_over_0.5_Å": "1 O", "bonds_broken": "1 In–O", "bonds_made": "1 In–O"}, "atoms_within_3.5_Å_xyz": "O -0.12 -0.42 0.42; O 0.12 0.42 -0.42; O -1.86 1.37 0.74; Zn 0.10 2.26 1.11; O 0.71 -2.28 -1.04; In 2.14 -1.73 0.35; O -1.95 -1.04 -1.70; O 2.76 0.21 0.34; Zn -2.81 -0.29 0.05; O 1.26 0.31 -2.81; In -0.10 -1.30 -2.83; O 0.84 -2.23 2.02; In 2.44 1.43 -1.39; O 1.00 1.53 2.64; O 1.36 2.95 -0.13; O -1.46 2.04 -2.11; O -1.40 0.04 3.16; In 0.61 -0.35 3.43", "its_own_atoms'_wavenumbers_cm⁻¹": [1475, 276, 229, 168, 152, 111], "formation_energy_eV": {"r²SCAN": 1.15, "HSE06": 1.71, "DD-PBE0": 1.69, "HISS": 1.64, "HSE06, relaxed": 1.69}, "to_add_for_a_free_energy_eV": {"against": "0.2 bar of O₂", "100 °C": 0.66, "250 °C": 0.9}}, {"charge": "−1", "starting_structures": "14, of which 1 shared their charge with a band, or had another spin on the molecule", "it_is": "a superoxide ion", "bonds": ["O–O at 1.333 Å"], "its_anions": [{"atom": "O", "its_metals_(and_how_many_O_each_has)": "In at 2.30 Å (4 O), Zn at 2.33 Å (4 O), In at 2.35 Å (5 O)", "Bader_charge_e": -0.48, "spin": 0.29}, {"atom": "O", "its_metals_(and_how_many_O_each_has)": "Zn at 2.13 Å (4 O), In at 2.25 Å (4 O)", "Bader_charge_e": -0.37, "spin": 0.49}], "from_the_chosen_site_Å": 2.34, "film's_change": {"furthest_move": "O by 0.82 Å", "move_over_0.5_Å": "1 O", "bonds_broken": "1 In–O and 1 Zn–O"}, "its_own_atoms'_wavenumbers_cm⁻¹": [1077, 515, 361, 281, 258, 159], "highest_filled_Kohn–Sham_level,_where_it's_over_the_valence_edge_and_lies_at_the_defect,_from_the_conduction_edge_eV": {"HSE06, relaxed": -1.76}, "formation_energy_eV": {"r²SCAN": 0.78, "HSE06": 1.17, "DD-PBE0": 0.85, "HISS": 0.59, "HSE06, relaxed": 1.07}, "of_which_the_images'_correction_in_r²SCAN_eV": 0.07, "to_add_for_a_free_energy_eV": {"against": "0.2 bar of O₂", "100 °C": 0.73}}, {"charge": "−2", "starting_structures": "40", "it_is": "a peroxide ion", "bonds": ["O–O at 1.456 Å"], "its_anions": [{"atom": "O", "its_metals_(and_how_many_O_each_has)": "In at 2.18 Å (4 O), In at 2.18 Å (5 O), Zn at 2.31 Å (4 O)", "Bader_charge_e": -0.69}, {"atom": "O", "its_metals_(and_how_many_O_each_has)": "Zn at 1.98 Å (4 O), In at 2.08 Å (4 O)", "Bader_charge_e": -0.68}], "from_the_chosen_site_Å": 2.43, "film's_change": {"furthest_move": "O by 1.01 Å", "move_over_0.5_Å": "1 O", "bonds_broken": "1 In–O and 1 Zn–O", "bonds_made": "1 In–O"}, "its_own_atoms'_wavenumbers_cm⁻¹": [909, 586, 467, 354, 328, 230], "highest_filled_Kohn–Sham_level,_where_it's_over_the_valence_edge_and_lies_at_the_defect,_from_the_conduction_edge_eV": {"r²SCAN": -0.22, "HSE06": -1.28, "DD-PBE0": -1.97, "HISS": -2.24, "HSE06, relaxed": -1.26}, "formation_energy_eV": {"r²SCAN": 0.61, "HSE06": 0.77, "DD-PBE0": 0.15, "HISS": -0.31, "HSE06, relaxed": 0.66}, "of_which_the_images'_correction_in_r²SCAN_eV": 0.34, "to_add_for_a_free_energy_eV": {"against": "0.2 bar of O₂", "100 °C": 0.79}}], "between_the_charges'_forms_in_r²SCAN_Å": {"0 and −1": 1.2, "0 and −2": 1.4, "−1 and −2": 0.2}, "levels_from_the_conduction_edge_eV": {"(0/−2)": {"r²SCAN": -0.27, "HSE06": -0.47, "DD-PBE0": -0.77, "HISS": -0.97, "HSE06, relaxed": -0.51}, "(0/−1)": {"r²SCAN": -0.37, "HSE06": -0.54, "DD-PBE0": -0.84, "HISS": -1.05, "HSE06, relaxed": -0.62}, "(−1/−2)": {"r²SCAN": -0.17, "HSE06": -0.4, "DD-PBE0": -0.7, "HISS": -0.9, "HSE06, relaxed": -0.41}}, "correlation_energy_U,_the_second_electron's_level_less_the_first's_eV": {"r²SCAN": 0.2, "HSE06": 0.14, "DD-PBE0": 0.14, "HISS": 0.15, "HSE06, relaxed": 0.22}, "stablest_of_these_charges_at_the_conduction_edge,_before_any_hop": {"r²SCAN": "−2", "HSE06": "−2", "DD-PBE0": "−2", "HISS": "−2", "HSE06, relaxed": "−2"}, "those_methods_agree_on_it": true, "notes": ["At charge −2, in r²SCAN, the highest filled level lies over the conduction edge or within 0.3 eV of it, so in a larger cell the band may take its electrons."], "note_on_the_runs": "A run of rough relaxations has up to four, with the time of all and the steps of the longest.", "run_times": ["rough r²SCAN relaxations of a search, in our DFT code, 8 runs (177 to 179 atoms): 65 to 2,599 s each on 8 vCPUs (AMD EPYC, Intel Xeon).", "rough r²SCAN relaxations of a search, in our DFT code, 27 runs (177 to 179 atoms): 98 to 2,245 s each on 4 vCPUs (AMD EPYC, Intel Xeon).", "relaxations with a learned potential, and not DFT, 2 runs (179 atoms): 8 s each on one shared H100.", "r²SCAN relaxation and single point, in our DFT code (179 atoms): 1,335 s on 16 vCPUs (AMD EPYC).", "single points in HSE06, DD-PBE0, HISS, with the search for lower states, in our DFT code, 3 runs (179 atoms): 104 to 252 s each on one H100.", "HSE06 relaxation and single point, in our DFT code, 3 runs (179 atoms): 28 to 102 s each on one H100.", "r²SCAN force constants by finite differences, in our DFT code, 4 runs (177 to 179 atoms): 360 to 3,194 s each on 8 vCPUs (AMD EPYC, Intel Xeon).", "r²SCAN relaxation and single point, in our DFT code, 4 runs (177 to 179 atoms): 232 to 527 s each on 8 vCPUs (AMD EPYC, Intel Xeon).", "the molecule O₂ in each method, in our DFT code (2 atoms): 82 s on one H200.", "single points in HSE06, DD-PBE0, HISS, with the search for lower states, in our DFT code (177 atoms): 40 s on one H200.", "HSE06 relaxation and single point, in our DFT code (177 atoms): 21 s on one H200.", "single points in r²SCAN, HSE06, DD-PBE0, HISS, with the search for lower states, in our DFT code (177 atoms): 129 s on one H200.", "single points in HSE06, with the search for lower states, in our DFT code (177 atoms): 39 s on one H200."]}